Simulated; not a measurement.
{"film": "amorphous InGaZnO₄ (cooled at 3 K/ps)", "defect": "one added H", "method": "Plane-wave PAW DFT in VASP 6.6.1, with the potentials In_d, Ga_d_GW, Zn, O and H, at 450 eV, in a periodic amorphous cell of about 72 metal atoms, made self-consistent at the one k-point (¼, ¼, ¼). Each run begins with a rough one in PBEsol, which in a charged cell gives a BRMIX warning, as it starts from neutral atoms. Every run is a single point at a structure that r²SCAN relaxed in our DFT code, in a cell that a learned potential had quenched. A defect's structure is a minimum from a search about one site. It needn't be the lowest there, nor its charge the stable one. The cell has one defect for about 100 O, and a uniform background cancels any charge. Its O are matched to the perfect film's by the least movement, which also names any vacant site, and a distance from the defect is from the nearest of that site and its H. r²SCAN and LAK are meta-GGAs, and HSE06 is a screened hybrid. A quadrupole coupling, as NMR sees it, is C_Q = eQV_zz/h, where V_zz is the largest principal value in size of the electric field gradient at the nucleus, with the atoms at rest and no spin. η is that tensor's asymmetry, from 0 to 1, and near 1 the sign of C_Q means little. Q is 2.85783 for ²H, −25.58 for ¹⁷O, 772 for ¹¹⁵In, 107 for ⁷¹Ga and 122 for ⁶⁷Zn, in mb (Pyykkö, Mol. Phys. 116, 1328, 2018), the last good to 8%. The cores are frozen, so their polarisation is left out. The atoms described are any H, any hydroxyl's O, the nearest metal to any H on metal and, where electrons are trapped, the nearby metal or pair of metals whose spheres gain most s electrons in r²SCAN. Beside an H, those must also match the metals that hold the electrons in our DFT code. If that leaves no O or no metal, the most changed one is added, which is that within 4 Å whose 1s level the defect moves most, up or down. In, Ga and Zn count as bonded to O within 2.65, 2.35 and 2.5 Å, and to H within 2.45, 2.2 and 2.25, and H to O within 1.3.", "film's_making": "The film is modelled by 8 cubic, periodic and stoichiometric cells of 168 atoms, with no surface and no hydrogen of their own. A learned potential cooled each from a melt, at 3 K/ps from 1,900 to 700 K, at no pressure. r²SCAN relaxed the cells to zero pressure, though a cube keeps a shear stress of about 1 GPa, and aged them: it put a vacancy (neutral, and +2) or a proton at each O, or a hydride beside each metal atom, relaxed, undid that and relaxed again, and kept any form that was over 0.04 eV lower with no O–O or metal–metal bond. A wider search can still find lower ones. A sputtered or ALD film isn't made so, and its structure may differ.", "known_errors": "Against PySCF's r²SCAN with all electrons in 11 small molecules, the gradients at In, Ga and Zn were on average 10 to 12% too small with the usual potentials, and 2 to 4% with semicore ones, which free the next s and p shells. With either they were about 4% too small at O, and 3% too large at H. In four cells of amorphous InGaZnO₄, semicore potentials raised In's by 10%, Ga's by 9% and Zn's by 4%. No value here is corrected for that. In five defects' cells with the usual potentials, a cutoff of 600 eV or four k-points moved an element's in r²SCAN by under 1% on average. No larger cell was tried, and no second code has repeated a film.", "lab_check": "Against seven measured couplings of Zn, Ga and O in crystalline oxides and hydroxides, r²SCAN's median miss was 20%, which misses our bar of 15%, LAK's 20% and HSE06's 18%. r²SCAN's were 20 to 26% too small at three Ga, 43% at the one Zn, and up to 17% too large at three O. With semicore potentials, which we tried afterwards, its median miss was 18%. We found none at In or H, or in a film.", "series": "Quadrupole couplings: added H atoms in amorphous InGaZnO₄ (cooled at 3 K/ps)", "cell": {"name": "cell 1, site 120", "atoms_with_no_defect": "In24 Ga24 Zn24 O96", "side_Å": 12.86, "film's_density_g/cm³": 5.88}, "charge": "−1", "hydrogen_is": "H on metal", "atoms_within_4_Å_of_the_defect_or_described_below,_by_their_numbers_in_this_cell,_xyz_in_Å": "H 168: 0.00 0.00 0.00; Zn 62: 1.61 0.77 -0.38; In 1: -1.01 -1.69 -0.40; O 103: 1.91 -0.48 1.27; In 14: 0.05 -0.58 2.29; O 107: -2.26 -0.57 0.90; O 119: -1.83 -0.18 -1.73; O 133: 1.26 0.24 -2.24; Ga 27: -0.49 0.75 -2.58; Ga 40: -2.62 0.76 -0.32; O 134: 0.06 -2.53 1.41; O 117: 1.52 2.56 0.33; Zn 54: 1.84 -2.34 0.46; O 86: -0.48 1.35 2.70; O 93: 0.63 -2.71 -1.28; O 120: -2.14 2.36 0.49; In 11: -0.20 2.93 1.44; O 157: -0.81 2.48 -2.09; Zn 64: 1.76 -1.69 -2.65; O 162: 3.12 -1.84 -1.20; O 141: 3.79 0.90 -0.25", "about_this_form": ["This form came from a search for H on metal, which usually isn't the lowest at this charge: in r²SCAN a hydroxyl beside a metal–metal bond is often lower."], "nuclei": [{"nucleus": "²H of atom 168", "is": "an H on metal", "neighbours_(and_how_many_O_each_metal_has)": "Zn at 1.82 Å (4 O), In at 2.01 Å (5 O), In at 2.37 Å (5 O); nearest O at 2.34 and 2.50 Å", "C_Q_MHz": {"r²SCAN": 0.036, "LAK": 0.037, "HSE06": 0.038}, "η": {"r²SCAN": 0.24, "LAK": 0.24, "HSE06": 0.23}}, {"nucleus": "¹⁷O of atom 107", "is": "the most changed O within 4 Å", "neighbours_(and_how_many_O_each_metal_has)": "Ga at 1.84 Å (4 O), In at 2.10 Å (6 O), In at 2.12 Å (5 O)", "from_the_defect_Å": 2.5, "in_the_perfect_film": "Ga at 1.87 Å (4 O), In at 2.12 Å (6 O), In at 2.14 Å (6 O), In at 2.40 Å (6 O)", "moved_from_there_Å": 0.34, "in_the_perfect_film_in_r²SCAN": {"C_Q_MHz": 2.09, "η": 0.91}, "C_Q_MHz": {"r²SCAN": 3.6, "LAK": 3.33, "HSE06": 3.82}, "η": {"r²SCAN": 0.45, "LAK": 0.5, "HSE06": 0.42}}, {"nucleus": "⁶⁷Zn of atom 62", "is": "the nearest metal to an H on metal", "neighbours": "O at 1.93, 1.97, 2.09 and 2.19 Å; H at 1.82 Å; nearest metal In at 2.95 Å", "from_the_defect_Å": 1.82, "in_the_perfect_film": "O at 1.89, 1.90, 2.03 and 2.06 Å; nearest metal In at 2.89 Å", "moved_from_there_Å": 0.34, "in_the_perfect_film_in_r²SCAN": {"C_Q_MHz": -23.6, "η": 0.82}, "C_Q_MHz": {"r²SCAN": -14.9, "LAK": -15.1, "HSE06": -15.5}, "η": {"r²SCAN": 0.8, "LAK": 0.78, "HSE06": 0.76}}], "other_atoms_within_4_Å": {"columns": "the atom (and its neighbours), its distance from the defect in Å, C_Q in MHz in the perfect film in r²SCAN, the same here in r²SCAN, LAK and HSE06, and η here in r²SCAN", "rows": ["In 1 (5 O and 1 H, was 6 O) 2.01 -193 -209 -206 -219 0.23", "O 103 (In2Zn2) 2.34 1.43 2.46 2.30 2.61 0.85", "In 14 (5 O and 1 H, was 6 O) 2.37 211 242 241 253 0.78", "O 119 (InGa2) 2.52 4.34 3.71 3.51 3.81 0.39", "O 133 (GaZn3) 2.58 2.21 1.81 1.75 1.87 0.68", "Ga 27 (4 O) 2.73 -9.3 10.2 10.3 10.6 0.80", "Ga 40 (4 O) 2.75 25.0 19.0 19.0 19.6 0.30", "O 134 (In3Zn) 2.89 -2.27 -2.23 -2.15 -2.36 0.36", "O 117 (InZn2) 2.99 3.49 3.62 3.27 3.86 0.50", "Zn 54 (5 O) 3.01 -13.9 -13.6 -13.9 -13.9 0.68", "O 86 (In2Zn) 3.06 5.73 5.61 5.19 5.86 0.43", "O 93 (InGaZn2) 3.06 2.81 -2.48 -2.38 -2.54 0.75", "O 120 (InGaZn2) 3.23 3.23 3.49 3.35 3.59 0.53", "In 11 (5 O) 3.27 -195 -212 -210 -224 0.33", "O 157 (InGaZn) 3.34 4.70 4.66 4.26 4.91 0.83", "Zn 64 (5 O) 3.60 -19.1 -16.9 -17.2 -17.5 0.84", "O 162 (InGaZn2) 3.81 -2.98 -2.82 -2.73 -2.89 0.63", "O 141 (InGaZn2) 3.90 1.82 1.83 1.69 1.99 0.66"]}, "run_times": ["r²SCAN ground state, with core levels and field gradients, in VASP, 2 runs (168 to 169 atoms): 471 to 478 s each on 16 vCPUs (Intel Xeon).", "LAK ground state, with core levels and field gradients, in VASP (169 atoms): 1,111 s on 16 vCPUs (AMD EPYC).", "HSE06 ground state, with core levels and field gradients, in VASP (169 atoms): 3,917 s on 16 vCPUs (AMD EPYC)."]}